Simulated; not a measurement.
{"formula": "Zr2Co3Sn", "space_group": "P6_3/mmc", "property": "magnetic ground state among collinear orders", "method": {"name": "r²SCAN", "program": "dft", "known_error": "On metals of V to Ni other than oxides and halides in our tests, it told rightly whether a magnet has a net moment or is an antiferromagnet in 82 of 96, made strong magnets' net moments 14% too large on average, and gave moments to 13 of 22 that have no magnetic order. Its competing phases and elements may have used any of our builds. Put on one zero, their energies agreed within 0.13 meV per atom in nine of ten, but about one magnetic run in fifty ended in another state."}, "notes": ["The moments are spins alone, and a site's is that within a sphere whose radius is about 0.4 of its atom's shortest bond.", "The values with spin–orbit coupling rest on a further run, with no atom moved and the spins started along c. All the others leave it out.", "r²SCAN puts the magnetic metals Cr, Fe and Co too low in energy beside many of their compounds, so one that has been made can seem unstable, most of all where that element is among its competing phases.", "Plain r²SCAN's moments in the antiferromagnetic metals that we tested were about right where the measured ones are large, but 1 to 2 μB too high where those are about 2 μB or less. Plain r²SCAN also gives moments, small or large, to many metals that have no magnetic order."], "caution": "Some of these results are doubtful; see the notes after them.", "values": {"magnetic_order": "antiferromagnetic", "kind_of_order_is_decided_in_this_method": true, "net_moment_μB_per_formula_unit": 0.0, "site_moments_μB": {"Zr": [0.08, -0.08], "Co": [1.78, -1.78]}, "with_spin_orbit": {"sizes_of_spin_moments_μB": {"Co": 1.77}}, "without_it_on_the_same_k_points": {"sizes_of_spin_moments_μB": {"Co": 1.78}}, "list_of_orders": [{"order": "the ground state's order (spins opposed in none of the Co–Co pairs at 2.36 Å, none at 2.76 Å and all at 4.56 Å)", "energy_meV_per_magnetic_atom": -17.2}, {"order": "spins opposed in none of the Co–Co pairs at 2.36 Å, 2/3 at 2.76 Å and 2/3 at 4.56 Å", "energy_meV_per_magnetic_atom": -9.7}, {"order": "spins opposed in none of the Co–Co pairs at 2.36 Å, none at 2.76 Å and half at 4.56 Å", "energy_meV_per_magnetic_atom": -8.4}, {"order": "parallel spins", "energy_meV_per_magnetic_atom": 0}]}, "structure": {"cell": {"a": 5.191, "c": 8.258}, "sites": [["Zr", "4f", "1/3", "2/3", 0.0678], ["Co", "6h", 0.8169, 0.6338, 0.25], ["Sn", "2a", 0, 0, 0]], "relaxed_in": "r²SCAN", "starting_structure": "a guess, made by putting other elements into a known structure and scaling its cell"}, "ground_state": {"method": "r²SCAN", "program": "dft", "energy_above_hull_meV_per_atom": 117}, "notes_on_the_results": {"notes": ["By their coarse meshes of k-points, the list's energies can be several meV off.", "Spins are parallel out to 2.85 Å, and opposed in all of the Co–Co pairs at 4.44 Å and in none at 4.50 Å. The spins form alternating (001) layers, 4.1 Å apart.", "This is the lowest state found from 14 collinear starts. The list's distances and energies, per Co, are from rougher runs with fewer k-points, on the structure relaxed from parallel spins. With the two compared states relaxed and with the full k-points, this state lies 27 meV per Co below parallel spins. The list leaves out further states, from +2.6 up."]}}